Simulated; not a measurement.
{"formula": "MgZnO2", "space_group": "Pna2_1", "property": "surface energy and band edges", "of": {"face": "(0 1 0)", "termination": "MgZnO2, with MgZnO2 at 1.62 Å beneath it as cut", "pattern": "1 of 2 that end so"}, "method": {"name": "r²SCAN on a slab, with HSE06 for the band edges that are marked so", "program": "dft", "known_error": "In our tests on ten faces, ionisation energies were on average 0.4 eV off in HSE06 and 0.8 in r²SCAN, and up to 1.1 and 1.7 too low (MgO), and seven faces' affinities 0.3 and 0.4 eV off on average, and up to 0.9 and 1.2; the surface energy is untested."}, "notes": ["The band edges are the crystal's own, and leave out the face's states in the gap.", "The cut breaks 6.9 Mg–O (1.96 Å) and 6.9 Zn–O (1.98 Å) bonds per nm², for the two new faces together.", "The slab is bare and stoichiometric. A learned potential (PET-OMat) chose its cut and starting positions, from which r²SCAN relaxed it, with its middle held. A reconstruction may have been missed.", "The remaining notes are on the crystal's structure and ground state.", "The gap in r²SCAN is typically 20 to 30% too narrow, by our tests."], "values": {"surface_energy_J_per_m2": 1.35, "ionisation_energy_eV": 6.12, "electron_affinity_eV": 3.4, "ionisation_energy_hse06_eV": 6.92, "electron_affinity_hse06_eV": 3.03, "gap_at_face_eV": 2.54, "filled_surface_states_above_valence_top_eV": 0.18, "tensile_surface_stress_averaged_over_directions_N_per_m": -0.4, "outer_atoms_move_out_from_slab_middle_A": {"O": -0.01, "Mg": -0.11, "Zn": -0.25}}, "structure": {"cell": {"a": 5.645, "b": 6.495, "c": 5.151}, "sites": [["Mg", "4a", 0.0864, 0.1249, 0], ["Zn", "4a", 0.0825, 0.6251, -0.0002], ["O", "4a", 0.0831, 0.1232, 0.6162], ["O", "4a", 0.0825, 0.6267, 0.6139]], "relaxed_in": "r²SCAN", "starting_structure": "a calculated one from the Alexandria database", "slab": {"atoms": 48, "thickness_A": 19.5, "surface_cell": {"a": 5.15, "b": 5.64, "gamma": 90.0}}}, "ground_state": {"method": "r²SCAN", "program": "dft", "energy_above_hull_meV_per_atom": 52, "magnetic_order": "none"}, "notes_on_the_results": {"notes": ["Another cut of this face gives 1.35 J/m²."]}, "run_times": {"this_property": ["The learned potential PET-OMat, first guess at the structure, which DFT may not use (16 atoms): 10 s on 4 vCPUs (AMD EPYC).", "The learned potential PET-OMat, screening and relaxations of candidate slabs, 4 runs (at most 128 atoms): from 38 s (1 face) to 6.0 min (13 faces) on 16 vCPUs (AMD EPYC), summing to 9.3 min.", "r²SCAN relaxation in a fixed cell, 8 runs (cell with vacuum, 4 steps): from 50 s (32 atoms, 12 k-points) to 7.1 min (80 atoms, 8 k-points) on 16 vCPUs, summing to 18 min.", "r²SCAN single point, 9 runs: from 13 s (16 atoms, 72 k-points) to 91 s (32 atoms, 16 k-points, cell with vacuum) on 4 vCPUs (Intel Xeon), summing to 6.8 min.", "r²SCAN single point, 7 runs (cell with vacuum): from 28 s (48 atoms, 6 k-points) to 2.4 min (80 atoms, 12 k-points) on 16 vCPUs, summing to 8.2 min.", "r²SCAN single point with band energies, 4 runs (cell with vacuum): from 2.9 min (48 atoms, 16 k-points, bands at 28 k-points) to 12 min (80 atoms, 12 k-points, bands at 29 k-points) on 16 vCPUs, summing to 21 min.", "r²SCAN single point with band energies, 2 runs (16 atoms, bands at 1 k-point): 12 s (32 k-points) and 16 s (54 k-points) on 4 vCPUs (Intel Xeon).", "HSE06 single point, 5 runs: from 32 s (16 atoms, 54 k-points) to 12 min (48 atoms, 6 k-points, cell with vacuum) on 16 vCPUs, summing to 22 min.", "Together these used 22 vCPU-hours.", "These runs were for 4 cuts of its faces together."]}}